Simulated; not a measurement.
{"formula": "RbInMo2O8", "space_group": "P-3m1", "property": "refractive index and optical absorption", "method": {"name": "r²SCAN by independent particles, moved to HSE06's gap, without excitons, local fields, phonons or spin–orbit coupling", "program": "dft", "known_error": "In our tests on 54 crystals with direct gaps over 1.2 eV, it missed the refractive index measured below the gap by 3% on average, while Abbe numbers were about a quarter too high, and absorption near the edge was often only half the measured."}, "notes": ["The onsets share the error of HSE06's gap. In our tests on 35 oxides of early transition metals to which it gave over 4 eV, HSE06's gap was always wider than the measured one, mostly an edge of absorption, by 1.0 eV on average.", "The remaining notes are on the crystal's structure and ground state.", "A real form can lie above another if it is made at high pressure or temperature. DFT can also misrank two forms, as r²SCAN puts rutile above anatase, and hcp Co above bcc.", "In a wide-gap oxide of Ti, V, Nb, Ta, Mo or W, the gap in r²SCAN is typically 0 to 15% below the measured edge of absorption, by our tests."], "values": {"refractive_index_at_long_wavelengths": 1.79, "electronic_permittivity": 3.22, "refractive_index_at_589_nm": 1.83, "refractive_index_at_589_nm_by_polarisation": {"across c": 1.82, "along c": 1.86}, "birefringence_at_long_wavelengths": 0.038, "birefringence_at_589_nm": 0.04, "abbe_number": 32, "onset_of_direct_absorption_at_1_per_μm_eV": 5.85, "onset_above_band_gap_eV": 0.14, "onset_of_direct_absorption_at_10_per_μm_eV": 5.95, "direct_absorption_at_589_nm_per_μm": 0, "efficiency_of_an_ideal_solar_cell_0.5_μm_thick_by_direct_absorption_percent": 0.0}, "structure": {"cell": {"a": 5.855, "c": 7.593}, "sites": [["Rb", "1a", 0, 0, 0], ["In", "1b", 0, 0, 0.5], ["Mo", "2d", "1/3", "2/3", 0.2559], ["O", "2d", "1/3", "2/3", 0.0294], ["O", "6i", 0.1667, 0.8333, 0.3292]], "relaxed_in": "r²SCAN", "starting_structure": "a calculated one from the Materials Project"}, "ground_state": {"method": "r²SCAN", "program": "dft", "energy_above_hull_meV_per_atom": 7, "magnetic_order": "none"}, "notes_on_the_results": {"notes": ["Every transition is moved up by 1.08 eV, which makes the least direct gap 5.71 eV, as in HSE06. That is also its band gap.", "The transition across r²SCAN's least direct gap, at M, is forbidden or nearly so: its Kane energy 2|p|²/m is under 0.01 eV. The first transition at that point whose mean Kane energy is 1 eV or more lies 0.33 eV higher.", "The polarisations' onsets lie close together: their spread, from where one reaches 1 per μm to where all do, is 0.01 eV.", "Up to 13 eV, the mean ε₂, smoothed, has 5 peaks, of which the lowest in energy and the most prominent are 5.7 at 6.4 eV, 5.3 at 8.7 eV, 3.6 at 10.7 eV and 2.1 at 12.2 eV.", "The remaining notes are on the crystal's structure and ground state.", "The crystal lies 7 meV per atom above another structure of this formula, a measured one (COD 1526668) in space group Pnma."]}, "run_times": {"this_property": ["HSE06 single point with band energies (12 atoms, 36 k-points, bands at 3 k-points): 16 s on 16 vCPUs (AMD EPYC).", "r²SCAN single point with independent-particle optics, 2 runs (12 atoms, 100 k-points): 14 s (1 k-point for the optics, 37 empty bands) and 6.1 min (55 empty bands) on 4 vCPUs (AMD EPYC).", "Together these used 30 vCPU-minutes."]}}